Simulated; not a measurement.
{"material": "amorphous Be₀.₇Hf₀.₃O₁.₃ on 4H-SiC", "family": "amorphous insulators on GaN and silicon carbide", "design": {"channel": "4H-SiC", "host": "Be", "guest": "Hf", "share": 0.3, "nitrogen": 0}, "what": "one periodic stack of amorphous Be₀.₇Hf₀.₃O₁.₃ and 4H-SiC(0001), with two interfaces", "formula": "Be35Hf15C120H24O77Si120", "method": "Quenched from the melt with the learned potential PET-MAD, and partly relaxed in r²SCAN with the channel's inner planes held. The barriers use this stack's line-up, HSE06 edges for the channel, and dielectric-dependent PBE0 edges for the vibrating glass. The channel is two mirrored halves, whose backs are capped with hydrogen and face each other across a gap.", "check_against_measurements": {"summary": "Barriers for holes were compared with 18 photoemission values from three groups, mostly of simple oxides on GaN. A change of insulator within one group's values was 0.63 eV off, against 1.03 eV for predicting no change, but among the metal oxides alone it was hardly better than predicting no change. Barriers for electrons failed the same check (1.6 eV off, no better than no change), and oxynitrides, the interface's own dipole and the other properties are unchecked.", "properties": {"barrier for holes": {"bar": "missed, with an error in a change of 0.63 eV, where 0.5 was allowed and predicting no change gives 1.03", "least_change_taken_as_resolved": "0.65 eV"}}, "failed": {"barrier for electrons": "an error in a change of 1.63 eV, against a bar of 0.50 and 1.60 for predicting no change"}}, "known_limit": "Against 12 measured cases on GaN and SiC, ten of this method's conduction edges were within about 0.8 eV, as often high as low. MgO's was about 3 eV too low, and that of an oxide of Al and Ti 1.5 eV too high. So a change in the barrier for electrons between insulators was no better than predicting none.", "caveats": ["By our own rule, a cell is partly crystallised if its cations' strongest Bragg peak is over half a perfect crystal's. Glassy ones have 0.15 to 0.4 of it, and some lie between.", "The hybrid's gaps of these glasses can miss those of real films by about 2 eV either way. Silica's is 9.9 eV against a measured 8.9 (Afanas'ev and Stesmans, 2000), and MgO's barriers on GaN are 2.3 eV for holes and 0.1 for electrons, against a measured 1.2 and 2.8 (Supardan and colleagues, 2019)."], "quench_ps": 14.4, "partly_crystallised": false, "strongest_bragg_peak_of_the_cations": 0.243, "barriers_ev": {"electrons": 1.019, "holes": 2.954}, "r2scan_gap_at_one_k_point_ev": 2.751, "largest_force_left_ev_angstrom": 0.053, "structure_from_learned_potential": {"lattice_angstrom": [[9.228, 5.328, 0.0], [-9.228, 5.328, 0.0], [0.0, 0.0, 44.347]], "sites_fractional": [["Si", 0.9963, 0.5028, 0.6198], ["Si", 0.1643, 0.8354, 0.6181], ["Si", 0.0059, 0.0105, 0.6205], ["Si", 0.1691, 0.34, 0.6182], ["Si", 0.3354, 0.6706, 0.6189], ["Si", 0.3334, 0.1694, 0.6179], ["Si", 0.5075, 0.5044, 0.6178], ["Si", 0.6612, 0.8332, 0.6169], ["Si", 0.4988, 0.9996, 0.6153], ["Si", 0.6622, 0.3316, 0.6189], ["Si", 0.8351, 0.6773, 0.6175], ["Si", 0.8308, 0.169, 0.6181], ["C", 0.1658, 0.6673, 0.6052], ["C", 0.3321, 0.0011, 0.6038], ["C", 0.1675, 0.1723, 0.6041], ["C", 0.3371, 0.5047, 0.6048], ["C", 0.4974, 0.8335, 0.6023], ["C", 0.5001, 0.3345, 0.6038], ["C", 0.6688, 0.6721, 0.6026], ["C", 0.8339, 0.0022, 0.6058], ["C", 0.6662, 0.1683, 0.6031], ["C", 0.8305, 0.5037, 0.6056], ["C", 0.002, 0.8419, 0.6039], ["C", 0.9988, 0.3365, 0.6046], ["Si", 0.1664, 0.6664, 0.5619], ["Si", 0.3327, 1.0, 0.5612], ["Si", 0.1664, 0.1674, 0.5615], ["Si", 0.334, 0.5008, 0.5617], ["Si", 0.4991, 0.8327, 0.5605], ["Si", 0.5001, 0.3335, 0.5613], ["Si", 0.6671, 0.6676, 0.5608], ["Si", 0.834, 0.0004, 0.5619], ["Si", 0.6669, 0.1673, 0.5609], ["Si", 0.8327, 0.5005, 0.562], ["Si", 0.0004, 0.8355, 0.5614], ["Si", 0.9997, 0.334, 0.5616], ["C", 0.1667, 0.5, 0.5471], ["C", 0.3333, 0.8333, 0.5471], ["C", 0.1667, 1.0, 0.5471], ["C", 0.3333, 0.3333, 0.5471], ["C", 0.5, 0.6667, 0.5471], ["C", 0.5, 0.1667, 0.5471], ["C", 0.6667, 0.5, 0.5471], ["C", 0.8333, 0.8333, 0.5471], ["C", 0.6667, 1.0, 0.5471], ["C", 0.8333, 0.3333, 0.5471], ["C", 0.0, 0.6667, 0.5471], ["C", 0.0, 0.1667, 0.5471], ["Si", 0.1667, 0.5, 0.5044], ["Si", 0.3333, 0.8333, 0.5044], ["Si", 0.1667, 1.0, 0.5044], ["Si", 0.3333, 0.3333, 0.5044], ["Si", 0.5, 0.6667, 0.5044], ["Si", 0.5, 0.1667, 0.5044], ["Si", 0.6667, 0.5, 0.5044], ["Si", 0.8333, 0.8333, 0.5044], ["Si", 0.6667, 1.0, 0.5044], ["Si", 0.8333, 0.3333, 0.5044], ["Si", 0.0, 0.6667, 0.5044], ["Si", 0.0, 0.1667, 0.5044], ["C", 0.1667, 0.6667, 0.4902], ["C", 0.3333, 0.0, 0.4902], ["C", 0.1667, 0.1667, 0.4902], ["C", 0.3333, 0.5, 0.4902], ["C", 0.5, 0.8333, 0.4902], ["C", 0.5, 0.3333, 0.4902], ["C", 0.6667, 0.6667, 0.4902], ["C", 0.8333, 0.0, 0.4902], ["C", 0.6667, 0.1667, 0.4902], ["C", 0.8333, 0.5, 0.4902], ["C", 0.0, 0.8333, 0.4902], ["C", 0.0, 0.3333, 0.4902], ["Si", 0.1667, 0.6667, 0.4476], ["Si", 0.3333, 0.0, 0.4476], ["Si", 0.1667, 0.1667, 0.4476], ["Si", 0.3333, 0.5, 0.4476], ["Si", 0.5, 0.8333, 0.4476], ["Si", 0.5, 0.3333, 0.4476], ["Si", 0.6667, 0.6667, 0.4476], ["Si", 0.8333, 0.0, 0.4476], ["Si", 0.6667, 0.1667, 0.4476], ["Si", 0.8333, 0.5, 0.4476], ["Si", 0.0, 0.8333, 0.4476], ["Si", 0.0, 0.3333, 0.4476], ["C", 1.0, 0.5, 0.4336], ["C", 0.1667, 0.8333, 0.4336], ["C", 0.0, 0.0, 0.4336], ["C", 0.1667, 0.3333, 0.4336], ["C", 0.3333, 0.6667, 0.4336], ["C", 0.3333, 0.1667, 0.4336], ["C", 0.5, 0.5, 0.4336], ["C", 0.6667, 0.8333, 0.4336], ["C", 0.5, 1.0, 0.4336], ["C", 0.6667, 0.3333, 0.4336], ["C", 0.8333, 0.6667, 0.4336], ["C", 0.8333, 0.1667, 0.4336], ["Si", 1.0, 0.5, 0.3908], ["Si", 0.1667, 0.8333, 0.3908], ["Si", 0.0, 0.0, 0.3908], ["Si", 0.1667, 0.3333, 0.3908], ["Si", 0.3333, 0.6667, 0.3908], ["Si", 0.3333, 0.1667, 0.3908], ["Si", 0.5, 0.5, 0.3908], ["Si", 0.6667, 0.8333, 0.3908], ["Si", 0.5, 1.0, 0.3908], ["Si", 0.6667, 0.3333, 0.3908], ["Si", 0.8333, 0.6667, 0.3908], ["Si", 0.8333, 0.1667, 0.3908], ["C", 0.1667, 0.6667, 0.3766], ["C", 0.3333, 0.0, 0.3766], ["C", 0.1667, 0.1667, 0.3766], ["C", 0.3333, 0.5, 0.3766], ["C", 0.5, 0.8333, 0.3766], ["C", 0.5, 0.3333, 0.3766], ["C", 0.6667, 0.6667, 0.3766], ["C", 0.8333, 0.0, 0.3766], ["C", 0.6667, 0.1667, 0.3766], ["C", 0.8333, 0.5, 0.3766], ["C", 0.0, 0.8333, 0.3766], ["C", 0.0, 0.3333, 0.3766], ["H", 0.1667, 0.6667, 0.3525], ["H", 0.3333, 0.0, 0.3525], ["H", 0.1667, 0.1667, 0.3525], ["H", 0.3333, 0.5, 0.3525], ["H", 0.5, 0.8333, 0.3525], ["H", 0.5, 0.3333, 0.3525], ["H", 0.6667, 0.6667, 0.3525], ["H", 0.8333, 0.0, 0.3525], ["H", 0.6667, 0.1667, 0.3525], ["H", 0.8333, 0.5, 0.3525], ["H", 0.0, 0.8333, 0.3525], ["H", 0.0, 0.3333, 0.3525], ["Si", 0.9979, 0.5019, 0.0007], ["Si", 0.1693, 0.8357, 0.0014], ["Si", 0.9986, 0.0035, 0.0001], ["Si", 0.1632, 0.3359, 0.9993], ["Si", 0.3326, 0.6681, 0.9993], ["Si", 0.3288, 0.1627, 0.9979], ["Si", 0.5021, 0.5037, 0.9984], ["Si", 0.6682, 0.8329, 0.0002], ["Si", 0.5002, 0.0028, 0.999], ["Si", 0.6637, 0.3319, 0.0004], ["Si", 0.8393, 0.6695, 0.9983], ["Si", 0.8312, 0.1685, 0.0009], ["C", 0.166, 0.6674, 0.0142], ["C", 0.3344, 0.0009, 0.0147], ["C", 0.1657, 0.169, 0.0131], ["C", 0.3335, 0.502, 0.0132], ["C", 0.5007, 0.8346, 0.013], ["C", 0.4955, 0.3329, 0.0128], ["C", 0.6715, 0.6682, 0.0136], ["C", 0.8324, 0.0013, 0.0144], ["C", 0.6648, 0.1658, 0.0147], ["C", 0.8328, 0.5023, 0.0139], ["C", 0.0018, 0.8368, 0.0137], ["C", 0.9974, 0.3356, 0.0146], ["Si", 0.1668, 0.6667, 0.0569], ["Si", 0.3339, 0.0006, 0.0568], ["Si", 0.1669, 0.1673, 0.0561], ["Si", 0.3335, 0.5003, 0.0561], ["Si", 0.5, 0.8336, 0.0562], ["Si", 0.4985, 0.333, 0.0559], ["Si", 0.6679, 0.6666, 0.0563], ["Si", 0.8332, 0.0001, 0.0569], ["Si", 0.6659, 0.1661, 0.0568], ["Si", 0.8331, 0.5007, 0.0566], ["Si", 0.0, 0.8339, 0.0566], ["Si", 0.9994, 0.3338, 0.0569], ["C", 0.1667, 0.5, 0.0708], ["C", 0.3333, 0.8333, 0.0708], ["C", 0.1667, 1.0, 0.0708], ["C", 0.3333, 0.3333, 0.0708], ["C", 0.5, 0.6667, 0.0708], ["C", 0.5, 0.1667, 0.0708], ["C", 0.6667, 0.5, 0.0708], ["C", 0.8333, 0.8333, 0.0708], ["C", 0.6667, 1.0, 0.0708], ["C", 0.8333, 0.3333, 0.0708], ["C", 0.0, 0.6667, 0.0708], ["C", 0.0, 0.1667, 0.0708], ["Si", 0.1667, 0.5, 0.1136], ["Si", 0.3333, 0.8333, 0.1136], ["Si", 0.1667, 1.0, 0.1136], ["Si", 0.3333, 0.3333, 0.1136], ["Si", 0.5, 0.6667, 0.1136], ["Si", 0.5, 0.1667, 0.1136], ["Si", 0.6667, 0.5, 0.1136], ["Si", 0.8333, 0.8333, 0.1136], ["Si", 0.6667, 1.0, 0.1136], ["Si", 0.8333, 0.3333, 0.1136], ["Si", 0.0, 0.6667, 0.1136], ["Si", 0.0, 0.1667, 0.1136], ["C", 0.1667, 0.6667, 0.1278], ["C", 0.3333, 0.0, 0.1278], ["C", 0.1667, 0.1667, 0.1278], ["C", 0.3333, 0.5, 0.1278], ["C", 0.5, 0.8333, 0.1278], ["C", 0.5, 0.3333, 0.1278], ["C", 0.6667, 0.6667, 0.1278], ["C", 0.8333, 0.0, 0.1278], ["C", 0.6667, 0.1667, 0.1278], ["C", 0.8333, 0.5, 0.1278], ["C", 0.0, 0.8333, 0.1278], ["C", 0.0, 0.3333, 0.1278], ["Si", 0.1667, 0.6667, 0.1703], ["Si", 0.3333, 0.0, 0.1703], ["Si", 0.1667, 0.1667, 0.1703], ["Si", 0.3333, 0.5, 0.1703], ["Si", 0.5, 0.8333, 0.1703], ["Si", 0.5, 0.3333, 0.1703], ["Si", 0.6667, 0.6667, 0.1703], ["Si", 0.8333, 0.0, 0.1703], ["Si", 0.6667, 0.1667, 0.1703], ["Si", 0.8333, 0.5, 0.1703], ["Si", 0.0, 0.8333, 0.1703], ["Si", 0.0, 0.3333, 0.1703], ["C", 1.0, 0.5, 0.1844], ["C", 0.1667, 0.8333, 0.1844], ["C", 0.0, 0.0, 0.1844], ["C", 0.1667, 0.3333, 0.1844], ["C", 0.3333, 0.6667, 0.1844], ["C", 0.3333, 0.1667, 0.1844], ["C", 0.5, 0.5, 0.1844], ["C", 0.6667, 0.8333, 0.1844], ["C", 0.5, 1.0, 0.1844], ["C", 0.6667, 0.3333, 0.1844], ["C", 0.8333, 0.6667, 0.1844], ["C", 0.8333, 0.1667, 0.1844], ["Si", 1.0, 0.5, 0.2271], ["Si", 0.1667, 0.8333, 0.2271], ["Si", 0.0, 0.0, 0.2271], ["Si", 0.1667, 0.3333, 0.2271], ["Si", 0.3333, 0.6667, 0.2271], ["Si", 0.3333, 0.1667, 0.2271], ["Si", 0.5, 0.5, 0.2271], ["Si", 0.6667, 0.8333, 0.2271], ["Si", 0.5, 1.0, 0.2271], ["Si", 0.6667, 0.3333, 0.2271], ["Si", 0.8333, 0.6667, 0.2271], ["Si", 0.8333, 0.1667, 0.2271], ["C", 0.1667, 0.6667, 0.2413], ["C", 0.3333, 0.0, 0.2413], ["C", 0.1667, 0.1667, 0.2413], ["C", 0.3333, 0.5, 0.2413], ["C", 0.5, 0.8333, 0.2413], ["C", 0.5, 0.3333, 0.2413], ["C", 0.6667, 0.6667, 0.2413], ["C", 0.8333, 0.0, 0.2413], ["C", 0.6667, 0.1667, 0.2413], ["C", 0.8333, 0.5, 0.2413], ["C", 0.0, 0.8333, 0.2413], ["C", 0.0, 0.3333, 0.2413], ["H", 0.1667, 0.6667, 0.2655], ["H", 0.3333, 0.0, 0.2655], ["H", 0.1667, 0.1667, 0.2655], ["H", 0.3333, 0.5, 0.2655], ["H", 0.5, 0.8333, 0.2655], ["H", 0.5, 0.3333, 0.2655], ["H", 0.6667, 0.6667, 0.2655], ["H", 0.8333, 0.0, 0.2655], ["H", 0.6667, 0.1667, 0.2655], ["H", 0.8333, 0.5, 0.2655], ["H", 0.0, 0.8333, 0.2655], ["H", 0.0, 0.3333, 0.2655], ["Be", 0.3207, 0.5625, 0.6811], ["O", 0.8014, 0.0639, 0.7489], ["Be", 0.3348, 0.0003, 0.9511], ["O", 0.9026, 0.8871, 0.7861], ["O", 0.5433, 0.9259, 0.7046], ["O", 0.3517, 0.058, 0.8087], ["Be", 0.1846, 0.2475, 0.7278], ["Be", 0.7399, 0.74, 0.8979], ["O", 0.4575, 0.5939, 0.7009], ["O", 0.6668, 0.3261, 0.9651], ["O", 0.8268, 0.1606, 0.9639], ["O", 0.2622, 0.1757, 0.709], ["O", 0.0709, 0.8304, 0.8157], ["O", 0.9835, 0.9944, 0.9626], ["O", 0.6298, 0.7253, 0.8349], ["Be", 0.9073, 0.5646, 0.94], ["Hf", 0.0003, 0.3364, 0.6821], ["O", 0.1536, 0.3169, 0.8697], ["Hf", 0.6643, 0.6787, 0.6836], ["O", 0.3939, 0.7643, 0.8353], ["O", 0.1524, 0.4242, 0.8164], ["Be", 0.6043, 0.0132, 0.7917], ["O", 0.3747, 0.1281, 0.8686], ["O", 0.7732, 0.4412, 0.7522], ["O", 0.4825, 0.0045, 0.962], ["O", 0.966, 0.1667, 0.9053], ["O", 0.4845, 0.1305, 0.7156], ["Be", 0.1991, 0.1226, 0.6739], ["Hf", 0.6027, 0.5166, 0.8412], ["Be", 0.7248, 0.4939, 0.8947], ["O", 0.1156, 0.4736, 0.9158], ["Be", 0.9003, 0.7609, 0.804], ["O", 0.5899, 0.6918, 0.9107], ["O", 0.8739, 0.6789, 0.9606], ["Hf", 0.2196, 0.6939, 0.9273], ["Be", 0.4774, 0.7457, 0.7651], ["O", 0.3559, 0.6868, 0.6567], ["O", 0.0309, 0.0396, 0.6582], ["Be", 0.9461, 0.0009, 0.693], ["O", 0.2862, 0.3996, 0.7425], ["O", 0.5303, 0.4068, 0.7228], ["O", 0.168, 0.3542, 0.6553], ["Be", 0.09, 0.5257, 0.8226], ["Hf", 0.2806, 0.8352, 0.8118], ["O", 0.6161, 0.9556, 0.9135], ["O", 0.825, 0.1753, 0.6557], ["O", 0.6346, 0.1727, 0.7873], ["O", 0.4195, 0.6256, 0.7898], ["O", 0.5167, 0.5307, 0.9624], ["O", 0.8425, 0.7058, 0.6546], ["O", 0.0039, 0.5087, 0.9624], ["O", 0.0988, 0.125, 0.7551], ["O", 0.04, 0.9249, 0.7069], ["Be", 0.081, 0.3363, 0.8976], ["O", 0.7837, 0.8922, 0.7006], ["O", 0.1488, 0.6356, 0.7943], ["O", 0.1837, 0.7665, 0.7121], ["O", 0.789, 0.6474, 0.8798], ["Be", 0.1539, 0.03, 0.7305], ["O", 0.9864, 0.4964, 0.657], ["O", 0.7038, 0.9632, 0.8037], ["Be", 0.7613, 0.9207, 0.774], ["Hf", 0.8107, 0.0188, 0.9336], ["Be", 0.7018, 0.4898, 0.7292], ["Be", 0.3333, 0.7708, 0.8658], ["Hf", 0.0503, 0.0941, 0.8697], ["O", 0.6456, 0.2992, 0.6555], ["O", 0.0192, 0.5516, 0.8497], ["Be", 0.3532, 0.1718, 0.836], ["Hf", 0.3714, 0.9159, 0.7346], ["Hf", 0.9881, 0.7076, 0.858], ["O", 0.8783, 0.967, 0.8488], ["O", 0.6722, 0.8275, 0.9628], ["O", 0.2304, 0.8351, 0.8602], ["O", 0.8081, 0.2705, 0.7087], ["O", 0.3275, 0.9376, 0.9166], ["O", 0.3098, 0.1254, 0.9618], ["O", 0.2291, 0.9747, 0.7545], ["O", 0.3262, 0.163, 0.6541], ["O", 0.5062, 0.9843, 0.6525], ["O", 0.5877, 0.395, 0.8777], ["Be", 0.5056, 0.846, 0.6687], ["O", 0.7953, 0.622, 0.7081], ["Be", 0.5144, 0.1971, 0.8022], ["Hf", 0.2199, 0.4986, 0.7738], ["O", 0.1784, 0.8419, 0.9632], ["Be", 0.585, 0.6716, 0.9458], ["Be", 0.5181, 0.0277, 0.924], ["O", 0.8186, 0.6289, 0.8239], ["Be", 0.4636, 0.6601, 0.8253], ["O", 0.6325, 0.8191, 0.6536], ["Be", 0.5104, 0.2314, 0.8864], ["Be", 0.2414, 0.4044, 0.8424], ["Be", 0.2749, 0.9783, 0.8845], ["Be", 0.0723, 0.4157, 0.9482], ["O", 0.5409, 0.5201, 0.6534], ["O", 0.0045, 0.3318, 0.7592], ["O", 0.1828, 0.143, 0.8296], ["O", 0.862, 0.8751, 0.9129], ["Be", 0.5274, 0.7919, 0.9051], ["O", 0.1127, 0.9606, 0.8907], ["O", 0.4054, 0.5002, 0.8414], ["Hf", 0.6311, 0.1472, 0.6829], ["O", 0.1443, 0.8265, 0.6545], ["Hf", 0.7971, 0.277, 0.755], ["Hf", 0.0048, 0.7433, 0.6881], ["Hf", 0.0295, 0.871, 0.9334], ["Be", 0.4322, 0.2451, 0.7145], ["Be", 0.738, 0.8874, 0.8298], ["O", 0.1741, 0.5102, 0.7003], ["O", 0.1417, 0.3409, 0.9635], ["Be", 0.6944, 0.9203, 0.7256], ["O", 0.3258, 0.6929, 0.7436], ["O", 0.0232, 0.1853, 0.7087], ["Be", 0.2159, 0.6441, 0.7179], ["O", 0.7944, 0.4532, 0.9184], ["O", 0.0315, 0.6948, 0.914], ["O", 0.506, 0.3166, 0.8197], ["O", 0.4468, 0.9023, 0.7775], ["O", 0.3667, 0.7269, 0.8955], ["Be", 0.9695, 0.1638, 0.7447], ["Hf", 0.1259, 0.0227, 0.7917], ["Be", 0.6763, 0.3109, 0.9325], ["O", 0.5744, 0.1847, 0.9122], ["O", 0.3233, 0.6756, 0.9623], ["O", 0.6301, 0.8075, 0.7523], ["Be", 0.4292, 0.4748, 0.7243]]}, "structure_after_r2scan": {"lattice_angstrom": [[9.228, 5.328, 0.0], [-9.228, 5.328, 0.0], [0.0, 0.0, 44.347]], "sites_fractional": [["Si", 0.9968, 0.5002, 0.62], ["Si", 0.1646, 0.8329, 0.6181], ["Si", 0.0059, 0.0065, 0.6204], ["Si", 0.1687, 0.3359, 0.618], ["Si", 0.3356, 0.6677, 0.619], ["Si", 0.3338, 0.1669, 0.6179], ["Si", 0.5073, 0.5012, 0.6178], ["Si", 0.6619, 0.8302, 0.617], ["Si", 0.4989, 0.9966, 0.6155], ["Si", 0.6618, 0.3287, 0.619], ["Si", 0.8351, 0.6739, 0.6174], ["Si", 0.831, 0.166, 0.6178], ["C", 0.1663, 0.6651, 0.6053], ["C", 0.3326, 0.9988, 0.6039], ["C", 0.1675, 0.1692, 0.604], ["C", 0.3368, 0.5018, 0.6049], ["C", 0.4978, 0.831, 0.6024], ["C", 0.5, 0.332, 0.6037], ["C", 0.6689, 0.6694, 0.6027], ["C", 0.8341, 0.9995, 0.6058], ["C", 0.6661, 0.1657, 0.6033], ["C", 0.8308, 0.5009, 0.6058], ["C", 0.002, 0.8388, 0.6039], ["C", 0.9989, 0.3342, 0.6046], ["Si", 0.1666, 0.6659, 0.5619], ["Si", 0.3328, 0.9995, 0.5612], ["Si", 0.1665, 0.1668, 0.5614], ["Si", 0.3341, 0.5004, 0.5617], ["Si", 0.4991, 0.8322, 0.5606], ["Si", 0.5, 0.3329, 0.5613], ["Si", 0.6672, 0.6672, 0.5608], ["Si", 0.834, 0.9997, 0.5619], ["Si", 0.6667, 0.1667, 0.5609], ["Si", 0.8326, 0.4999, 0.562], ["Si", 0.0003, 0.835, 0.5614], ["Si", 0.9997, 0.3337, 0.5616], ["C", 0.1667, 0.5, 0.5471], ["C", 0.3333, 0.8333, 0.5471], ["C", 0.1667, 1.0, 0.5471], ["C", 0.3333, 0.3333, 0.5471], ["C", 0.5, 0.6667, 0.5471], ["C", 0.5, 0.1667, 0.5471], ["C", 0.6667, 0.5, 0.5471], ["C", 0.8333, 0.8333, 0.5471], ["C", 0.6667, 1.0, 0.5471], ["C", 0.8333, 0.3333, 0.5471], ["C", 0.0, 0.6667, 0.5471], ["C", 0.0, 0.1667, 0.5471], ["Si", 0.1667, 0.5, 0.5044], ["Si", 0.3333, 0.8333, 0.5044], ["Si", 0.1667, 1.0, 0.5044], ["Si", 0.3333, 0.3333, 0.5044], ["Si", 0.5, 0.6667, 0.5044], ["Si", 0.5, 0.1667, 0.5044], ["Si", 0.6667, 0.5, 0.5044], ["Si", 0.8333, 0.8333, 0.5044], ["Si", 0.6667, 1.0, 0.5044], ["Si", 0.8333, 0.3333, 0.5044], ["Si", 0.0, 0.6667, 0.5044], ["Si", 0.0, 0.1667, 0.5044], ["C", 0.1667, 0.6667, 0.4902], ["C", 0.3333, 0.0, 0.4902], ["C", 0.1667, 0.1667, 0.4902], ["C", 0.3333, 0.5, 0.4902], ["C", 0.5, 0.8333, 0.4902], ["C", 0.5, 0.3333, 0.4902], ["C", 0.6667, 0.6667, 0.4902], ["C", 0.8333, 0.0, 0.4902], ["C", 0.6667, 0.1667, 0.4902], ["C", 0.8333, 0.5, 0.4902], ["C", 0.0, 0.8333, 0.4902], ["C", 0.0, 0.3333, 0.4902], ["Si", 0.1667, 0.6667, 0.4476], ["Si", 0.3333, 0.0, 0.4476], ["Si", 0.1667, 0.1667, 0.4476], ["Si", 0.3333, 0.5, 0.4476], ["Si", 0.5, 0.8333, 0.4476], ["Si", 0.5, 0.3333, 0.4476], ["Si", 0.6667, 0.6667, 0.4476], ["Si", 0.8333, 0.0, 0.4476], ["Si", 0.6667, 0.1667, 0.4476], ["Si", 0.8333, 0.5, 0.4476], ["Si", 0.0, 0.8333, 0.4476], ["Si", 0.0, 0.3333, 0.4476], ["C", 1.0, 0.5, 0.4336], ["C", 0.1667, 0.8333, 0.4336], ["C", 0.0, 0.0, 0.4336], ["C", 0.1667, 0.3333, 0.4336], ["C", 0.3333, 0.6667, 0.4336], ["C", 0.3333, 0.1667, 0.4336], ["C", 0.5, 0.5, 0.4336], ["C", 0.6667, 0.8333, 0.4336], ["C", 0.5, 1.0, 0.4336], ["C", 0.6667, 0.3333, 0.4336], ["C", 0.8333, 0.6667, 0.4336], ["C", 0.8333, 0.1667, 0.4336], ["Si", 1.0, 0.5, 0.3908], ["Si", 0.1667, 0.8333, 0.3908], ["Si", 0.0, 0.0, 0.3908], ["Si", 0.1667, 0.3333, 0.3908], ["Si", 0.3333, 0.6667, 0.3908], ["Si", 0.3333, 0.1667, 0.3908], ["Si", 0.5, 0.5, 0.3908], ["Si", 0.6667, 0.8333, 0.3908], ["Si", 0.5, 1.0, 0.3908], ["Si", 0.6667, 0.3333, 0.3908], ["Si", 0.8333, 0.6667, 0.3908], ["Si", 0.8333, 0.1667, 0.3908], ["C", 0.1667, 0.6667, 0.3766], ["C", 0.3333, 0.0, 0.3766], ["C", 0.1667, 0.1667, 0.3766], ["C", 0.3333, 0.5, 0.3766], ["C", 0.5, 0.8333, 0.3766], ["C", 0.5, 0.3333, 0.3766], ["C", 0.6667, 0.6667, 0.3766], ["C", 0.8333, 0.0, 0.3766], ["C", 0.6667, 0.1667, 0.3766], ["C", 0.8333, 0.5, 0.3766], ["C", 0.0, 0.8333, 0.3766], ["C", 0.0, 0.3333, 0.3766], ["H", 0.1667, 0.6667, 0.3525], ["H", 0.3333, 0.0, 0.3525], ["H", 0.1667, 0.1667, 0.3525], ["H", 0.3333, 0.5, 0.3525], ["H", 0.5, 0.8333, 0.3525], ["H", 0.5, 0.3333, 0.3525], ["H", 0.6667, 0.6667, 0.3525], ["H", 0.8333, 0.0, 0.3525], ["H", 0.6667, 0.1667, 0.3525], ["H", 0.8333, 0.5, 0.3525], ["H", 0.0, 0.8333, 0.3525], ["H", 0.0, 0.3333, 0.3525], ["Si", 0.9983, 0.4998, 0.0007], ["Si", 0.1692, 0.8331, 0.0016], ["Si", 0.9983, 0.0013, 0.0002], ["Si", 0.1634, 0.3337, 0.9993], ["Si", 0.3328, 0.6659, 0.9995], ["Si", 0.3283, 0.16, 0.9978], ["Si", 0.5016, 0.5013, 0.9985], ["Si", 0.6676, 0.8303, 0.0004], ["Si", 0.5002, 0.0008, 0.9995], ["Si", 0.6633, 0.3299, 0.0004], ["Si", 0.8389, 0.667, 0.9985], ["Si", 0.8306, 0.1663, 0.0008], ["C", 0.1661, 0.6654, 0.0142], ["C", 0.3341, 0.9989, 0.0148], ["C", 0.1656, 0.1671, 0.013], ["C", 0.3333, 0.4999, 0.0133], ["C", 0.5007, 0.8328, 0.0131], ["C", 0.4953, 0.3307, 0.0127], ["C", 0.6711, 0.666, 0.0136], ["C", 0.8321, 0.9993, 0.0143], ["C", 0.665, 0.1646, 0.0147], ["C", 0.8326, 0.5, 0.0137], ["C", 0.0017, 0.8348, 0.0136], ["C", 0.9973, 0.3334, 0.0145], ["Si", 0.1667, 0.6662, 0.0569], ["Si", 0.3338, 0.0002, 0.0569], ["Si", 0.1669, 0.167, 0.0561], ["Si", 0.3334, 0.4998, 0.0561], ["Si", 0.5001, 0.8332, 0.0563], ["Si", 0.4982, 0.3325, 0.0559], ["Si", 0.6679, 0.6662, 0.0563], ["Si", 0.833, 0.9997, 0.0568], ["Si", 0.666, 0.1658, 0.0568], ["Si", 0.8331, 0.5002, 0.0565], ["Si", 0.0, 0.8335, 0.0566], ["Si", 0.9992, 0.3334, 0.0568], ["C", 0.1667, 0.5, 0.0708], ["C", 0.3333, 0.8333, 0.0708], ["C", 0.1667, 1.0, 0.0708], ["C", 0.3333, 0.3333, 0.0708], ["C", 0.5, 0.6667, 0.0708], ["C", 0.5, 0.1667, 0.0708], ["C", 0.6667, 0.5, 0.0708], ["C", 0.8333, 0.8333, 0.0708], ["C", 0.6667, 1.0, 0.0708], ["C", 0.8333, 0.3333, 0.0708], ["C", 0.0, 0.6667, 0.0708], ["C", 0.0, 0.1667, 0.0708], ["Si", 0.1667, 0.5, 0.1136], ["Si", 0.3333, 0.8333, 0.1136], ["Si", 0.1667, 1.0, 0.1136], ["Si", 0.3333, 0.3333, 0.1136], ["Si", 0.5, 0.6667, 0.1136], ["Si", 0.5, 0.1667, 0.1136], ["Si", 0.6667, 0.5, 0.1136], ["Si", 0.8333, 0.8333, 0.1136], ["Si", 0.6667, 1.0, 0.1136], ["Si", 0.8333, 0.3333, 0.1136], ["Si", 0.0, 0.6667, 0.1136], ["Si", 0.0, 0.1667, 0.1136], ["C", 0.1667, 0.6667, 0.1278], ["C", 0.3333, 0.0, 0.1278], ["C", 0.1667, 0.1667, 0.1278], ["C", 0.3333, 0.5, 0.1278], ["C", 0.5, 0.8333, 0.1278], ["C", 0.5, 0.3333, 0.1278], ["C", 0.6667, 0.6667, 0.1278], ["C", 0.8333, 0.0, 0.1278], ["C", 0.6667, 0.1667, 0.1278], ["C", 0.8333, 0.5, 0.1278], ["C", 0.0, 0.8333, 0.1278], ["C", 0.0, 0.3333, 0.1278], ["Si", 0.1667, 0.6667, 0.1703], ["Si", 0.3333, 0.0, 0.1703], ["Si", 0.1667, 0.1667, 0.1703], ["Si", 0.3333, 0.5, 0.1703], ["Si", 0.5, 0.8333, 0.1703], ["Si", 0.5, 0.3333, 0.1703], ["Si", 0.6667, 0.6667, 0.1703], ["Si", 0.8333, 0.0, 0.1703], ["Si", 0.6667, 0.1667, 0.1703], ["Si", 0.8333, 0.5, 0.1703], ["Si", 0.0, 0.8333, 0.1703], ["Si", 0.0, 0.3333, 0.1703], ["C", 1.0, 0.5, 0.1844], ["C", 0.1667, 0.8333, 0.1844], ["C", 0.0, 0.0, 0.1844], ["C", 0.1667, 0.3333, 0.1844], ["C", 0.3333, 0.6667, 0.1844], ["C", 0.3333, 0.1667, 0.1844], ["C", 0.5, 0.5, 0.1844], ["C", 0.6667, 0.8333, 0.1844], ["C", 0.5, 1.0, 0.1844], ["C", 0.6667, 0.3333, 0.1844], ["C", 0.8333, 0.6667, 0.1844], ["C", 0.8333, 0.1667, 0.1844], ["Si", 1.0, 0.5, 0.2271], ["Si", 0.1667, 0.8333, 0.2271], ["Si", 0.0, 0.0, 0.2271], ["Si", 0.1667, 0.3333, 0.2271], ["Si", 0.3333, 0.6667, 0.2271], ["Si", 0.3333, 0.1667, 0.2271], ["Si", 0.5, 0.5, 0.2271], ["Si", 0.6667, 0.8333, 0.2271], ["Si", 0.5, 1.0, 0.2271], ["Si", 0.6667, 0.3333, 0.2271], ["Si", 0.8333, 0.6667, 0.2271], ["Si", 0.8333, 0.1667, 0.2271], ["C", 0.1667, 0.6667, 0.2413], ["C", 0.3333, 0.0, 0.2413], ["C", 0.1667, 0.1667, 0.2413], ["C", 0.3333, 0.5, 0.2413], ["C", 0.5, 0.8333, 0.2413], ["C", 0.5, 0.3333, 0.2413], ["C", 0.6667, 0.6667, 0.2413], ["C", 0.8333, 0.0, 0.2413], ["C", 0.6667, 0.1667, 0.2413], ["C", 0.8333, 0.5, 0.2413], ["C", 0.0, 0.8333, 0.2413], ["C", 0.0, 0.3333, 0.2413], ["H", 0.1667, 0.6667, 0.2655], ["H", 0.3333, 0.0, 0.2655], ["H", 0.1667, 0.1667, 0.2655], ["H", 0.3333, 0.5, 0.2655], ["H", 0.5, 0.8333, 0.2655], ["H", 0.5, 0.3333, 0.2655], ["H", 0.6667, 0.6667, 0.2655], ["H", 0.8333, 0.0, 0.2655], ["H", 0.6667, 0.1667, 0.2655], ["H", 0.8333, 0.5, 0.2655], ["H", 0.0, 0.8333, 0.2655], ["H", 0.0, 0.3333, 0.2655], ["Be", 0.3233, 0.5581, 0.6815], ["O", 0.7997, 0.0528, 0.7488], ["Be", 0.3351, 0.995, 0.9516], ["O", 0.8998, 0.8729, 0.7862], ["O", 0.5437, 0.9159, 0.7048], ["O", 0.352, 0.0447, 0.8084], ["Be", 0.1831, 0.2346, 0.7278], ["Be", 0.7439, 0.7364, 0.8973], ["O", 0.4579, 0.584, 0.7013], ["O", 0.6641, 0.3218, 0.9652], ["O", 0.8254, 0.156, 0.9637], ["O", 0.2603, 0.1622, 0.7091], ["O", 0.0705, 0.8171, 0.8153], ["O", 0.9822, 0.9902, 0.9626], ["O", 0.6292, 0.7124, 0.8347], ["Be", 0.9077, 0.562, 0.9401], ["Hf", 0.0016, 0.3282, 0.6819], ["O", 0.1538, 0.3073, 0.8697], ["Hf", 0.6651, 0.6702, 0.6836], ["O", 0.391, 0.7494, 0.8353], ["O", 0.1509, 0.4096, 0.8159], ["Be", 0.6057, 0.0009, 0.7911], ["O", 0.3805, 0.1158, 0.868], ["O", 0.7724, 0.4294, 0.7521], ["O", 0.4822, 0.0009, 0.9624], ["O", 0.9651, 0.1605, 0.9053], ["O", 0.4853, 0.1205, 0.7159], ["Be", 0.1986, 0.1155, 0.6735], ["Hf", 0.6017, 0.503, 0.8407], ["Be", 0.7235, 0.4868, 0.8949], ["O", 0.1142, 0.466, 0.9155], ["Be", 0.9002, 0.7475, 0.8038], ["O", 0.5945, 0.6877, 0.9108], ["O", 0.8749, 0.6759, 0.9606], ["Hf", 0.219, 0.6874, 0.9278], ["Be", 0.477, 0.733, 0.7648], ["O", 0.3576, 0.682, 0.657], ["O", 0.0314, 0.0324, 0.6583], ["Be", 0.946, 0.9884, 0.6927], ["O", 0.2865, 0.3862, 0.7423], ["O", 0.5295, 0.3943, 0.723], ["O", 0.1645, 0.3438, 0.6551], ["Be", 0.089, 0.5118, 0.822], ["Hf", 0.2798, 0.8218, 0.8118], ["O", 0.6153, 0.9479, 0.9141], ["O", 0.8257, 0.1711, 0.6556], ["O", 0.6344, 0.1593, 0.7871], ["O", 0.4204, 0.6124, 0.7895], ["O", 0.5164, 0.5262, 0.9625], ["O", 0.8429, 0.7005, 0.6546], ["O", 0.0058, 0.5067, 0.9622], ["O", 0.0963, 0.1119, 0.7552], ["O", 0.0372, 0.9113, 0.707], ["Be", 0.0819, 0.3289, 0.8976], ["O", 0.7843, 0.8829, 0.7007], ["O", 0.1487, 0.623, 0.7941], ["O", 0.1846, 0.7572, 0.712], ["O", 0.7896, 0.6391, 0.8798], ["Be", 0.1515, 0.0161, 0.7305], ["O", 0.988, 0.4932, 0.6575], ["O", 0.7037, 0.95, 0.8036], ["Be", 0.7609, 0.9057, 0.7741], ["Hf", 0.8109, 0.0126, 0.9342], ["Be", 0.7011, 0.4783, 0.729], ["Be", 0.3314, 0.7575, 0.8659], ["Hf", 0.0465, 0.084, 0.8706], ["O", 0.6461, 0.2953, 0.6556], ["O", 0.0185, 0.539, 0.8491], ["Be", 0.353, 0.1577, 0.8357], ["Hf", 0.3719, 0.9055, 0.7344], ["Hf", 0.9882, 0.6944, 0.858], ["O", 0.8791, 0.9533, 0.8486], ["O", 0.6734, 0.8231, 0.9628], ["O", 0.2287, 0.8229, 0.8604], ["O", 0.81, 0.2629, 0.7087], ["O", 0.3296, 0.9309, 0.9169], ["O", 0.3064, 0.1185, 0.9618], ["O", 0.2286, 0.963, 0.7544], ["O", 0.3274, 0.1601, 0.6541], ["O", 0.5077, 0.9797, 0.6526], ["O", 0.5881, 0.385, 0.8775], ["Be", 0.5074, 0.8409, 0.6687], ["O", 0.7942, 0.6099, 0.7079], ["Be", 0.5141, 0.1831, 0.8018], ["Hf", 0.2209, 0.4868, 0.7735], ["O", 0.1787, 0.8366, 0.9633], ["Be", 0.5878, 0.6669, 0.946], ["Be", 0.5189, 0.0205, 0.9246], ["O", 0.8182, 0.6155, 0.8237], ["Be", 0.4632, 0.6465, 0.8251], ["O", 0.6335, 0.8131, 0.6538], ["Be", 0.5127, 0.2214, 0.8863], ["Be", 0.2401, 0.3904, 0.842], ["Be", 0.2771, 0.97, 0.8849], ["Be", 0.0711, 0.4099, 0.9481], ["O", 0.5404, 0.5142, 0.6534], ["O", 0.0046, 0.3198, 0.7594], ["O", 0.1837, 0.1301, 0.8298], ["O", 0.8665, 0.8723, 0.9122], ["Be", 0.528, 0.7849, 0.9053], ["O", 0.1205, 0.9616, 0.8916], ["O", 0.4042, 0.4859, 0.8408], ["Hf", 0.6331, 0.1431, 0.6824], ["O", 0.1455, 0.8238, 0.6545], ["Hf", 0.7981, 0.2663, 0.755], ["Hf", 0.0052, 0.7314, 0.6874], ["Hf", 0.033, 0.8691, 0.9341], ["Be", 0.4306, 0.2325, 0.7147], ["Be", 0.7388, 0.8742, 0.8295], ["O", 0.175, 0.5017, 0.7004], ["O", 0.1421, 0.3371, 0.9635], ["Be", 0.6936, 0.9095, 0.7255], ["O", 0.3241, 0.681, 0.7438], ["O", 0.0244, 0.1771, 0.7089], ["Be", 0.2159, 0.6348, 0.718], ["O", 0.7943, 0.4478, 0.9187], ["O", 0.0314, 0.6903, 0.9138], ["O", 0.5063, 0.3033, 0.8191], ["O", 0.4473, 0.8893, 0.7772], ["O", 0.367, 0.7183, 0.8959], ["Be", 0.9679, 0.1522, 0.7445], ["Hf", 0.1247, 0.0104, 0.7918], ["Be", 0.677, 0.305, 0.9328], ["O", 0.5767, 0.1781, 0.9124], ["O", 0.325, 0.672, 0.9623], ["O", 0.6299, 0.7954, 0.7521], ["Be", 0.4293, 0.463, 0.7242]]}, "definitions": "The barrier for holes is the channel's valence edge less the insulator's, and that for electrons is the insulator's conduction edge less the channel's. By our own rule, the glass's valence edge passes over one filled level for every 20 anions, which in oxides usually puts it 0.2 to 0.7 eV under the highest, and with nitrogen can put it further. Its conduction edge passes over up to as many empty levels that are spread over fewer than ten atoms.", "run_times": ["r²SCAN and HSE06 on the channel's crystal (8 atoms): 8 s on 16 vCPUs (Intel Xeon).", "melt, quench and vibrations of the glass with PET-MAD, 6 runs (124 atoms): 1,548 to 3,564 s each on 4 vCPUs (AMD EPYC, Intel Xeon).", "r²SCAN relaxation of the glass in the DFT code, 6 runs (124 atoms): 141 to 421 s each on 16 vCPUs (AMD EPYC, Intel Xeon).", "levels of the glass in the DFT code, once with HSE06 and twice with dielectric-dependent PBE0, 6 runs (124 atoms): 295 to 444 s each on 16 vCPUs (AMD EPYC).", "melt and quench of the insulator on the channel with PET-MAD, 10 runs (295 atoms): 850 to 1,586 s each on 16 vCPUs (AMD EPYC, Intel Xeon).", "r²SCAN relaxation of the stack in the DFT code, 10 runs (391 atoms): 220 to 431 s each on 16 vCPUs (AMD EPYC, Intel Xeon)."]}